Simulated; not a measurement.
{"series": "Core levels after adsorption of ZrCl4 on amorphous HfO₂", "what_changes": "how the surface is ended", "about": "These values are gathered from the members' own records, and the series may have further members that aren't given here. A pair of members is compared in the methods that have both. The methods disagree on it if two put it in opposite orders, each by more than any stated margin, and it's otherwise too close to tell if one is within that margin. Signs are counted likewise. A percentage is null where the mean size is within the margin. Agreement between methods doesn't show that they're right.", "quantities": [{"quantity": "Zr 3d5/2 binding energy from the clean face's vacuum level, in eV", "methods_and_checks": ["Plane-wave PAW DFT in VASP 6.6.1, as the difference of total energies with and without a core hole, corrected on a surface for the hole's periodic images. Each functional takes the same structure, which r²SCAN+rVV10 in our DFT code relaxed, mostly from a learned potential's proposal. Each element's binding energies are tied to one measured line, so the functionals' agreement on their size shows little, and it's their changes between members that test them. The runs have a frozen core, and on our test molecules r²SCAN's 2p shifts of Al, Si, P and S were on average 6 to 7% larger than all-electron PySCF's, by up to 0.6 eV, and some metals' were off by as large a share or more. A small shift whose initial- and final-state parts nearly cancel can be off by a larger one. A member with unlike atoms of an element gives the sort that its note names. Unless the quantity names an element, that atom can be of another element from one member to the next, as the one that binds comes first. Outside metals each face has its own zero, its vacuum level, so a change of binding energy between faces includes that of their potentials, and spectra wouldn't show it as it stands. Members can differ in their site and coverage, and their own records have the known errors."], "members": [{"member": "amorphous HfO₂ with 6.7 F per nm²", "note": "3d5/2 of Zr in ZrCl4, bonded to 4 Cl, and to 2 F of the surface; its sort is unchecked against measurements", "r²SCAN": 188.88, "HSE06": 188.99, "PBEsol": 188.38}, {"member": "amorphous HfO₂ with 6.7 OH per nm²", "note": "3d5/2 of Zr in ZrCl4, bonded to 4 Cl, and to 2 O of the surface; its sort is unchecked against measurements", "r²SCAN": 186.76, "HSE06": 186.8, "PBEsol": 186.34}], "agreement": {"margin": 0.1, "all methods": {"on_each_member's_sign": {"agree": 2, "disagree": 0}, "on_each_pair's_order": {"agree": 1, "disagree": 0}}, "HSE06 against r²SCAN": {"on_each_member's_sign": {"agree": 2, "disagree": 0}, "on_each_pair's_order": {"agree": 1, "disagree": 0}, "mean_difference": 0.075, "mean_absolute_difference_as_percent_of_the_mean_size": 0.0, "mean_absolute_difference_in_changes_between_members_as_percent_of_their_mean_size": 3.3}, "PBEsol against r²SCAN": {"on_each_member's_sign": {"agree": 2, "disagree": 0}, "on_each_pair's_order": {"agree": 1, "disagree": 0}, "mean_difference": -0.46, "mean_absolute_difference_as_percent_of_the_mean_size": 0.2, "mean_absolute_difference_in_changes_between_members_as_percent_of_their_mean_size": 3.8}}}, {"quantity": "shift from free ZrCl4's Zr bonded to 4 Cl, in eV", "methods_and_checks": ["Plane-wave PAW DFT in VASP 6.6.1, as the difference of total energies with and without a core hole, corrected on a surface for the hole's periodic images. Each functional takes the same structure, which r²SCAN+rVV10 in our DFT code relaxed, mostly from a learned potential's proposal. Each element's binding energies are tied to one measured line, so the functionals' agreement on their size shows little, and it's their changes between members that test them. The runs have a frozen core, and on our test molecules r²SCAN's 2p shifts of Al, Si, P and S were on average 6 to 7% larger than all-electron PySCF's, by up to 0.6 eV, and some metals' were off by as large a share or more. A small shift whose initial- and final-state parts nearly cancel can be off by a larger one. A member with unlike atoms of an element gives the sort that its note names. Unless the quantity names an element, that atom can be of another element from one member to the next, as the one that binds comes first. Outside metals each face has its own zero, its vacuum level, so a change of binding energy between faces includes that of their potentials, and spectra wouldn't show it as it stands. Members can differ in their site and coverage, and their own records have the known errors."], "members": [{"member": "amorphous HfO₂ with 6.7 F per nm²", "note": "3d5/2 of Zr in ZrCl4, bonded to 4 Cl, and to 2 F of the surface; counted from free ZrCl4's Zr bonded to 4 Cl; its sort is unchecked against measurements", "r²SCAN": -0.47, "HSE06": -0.36, "PBEsol": -0.57}, {"member": "amorphous HfO₂ with 6.7 OH per nm²", "note": "3d5/2 of Zr in ZrCl4, bonded to 4 Cl, and to 2 O of the surface; counted from free ZrCl4's Zr bonded to 4 Cl; its sort is unchecked against measurements", "r²SCAN": -2.59, "HSE06": -2.55, "PBEsol": -2.61}], "agreement": {"margin": 0.1, "all methods": {"on_each_member's_sign": {"agree": 2, "disagree": 0}, "on_each_pair's_order": {"agree": 1, "disagree": 0}}, "HSE06 against r²SCAN": {"on_each_member's_sign": {"agree": 2, "disagree": 0}, "on_each_pair's_order": {"agree": 1, "disagree": 0}, "mean_difference": 0.075, "mean_absolute_difference_as_percent_of_the_mean_size": 4.9, "mean_absolute_difference_in_changes_between_members_as_percent_of_their_mean_size": 3.3}, "PBEsol against r²SCAN": {"on_each_member's_sign": {"agree": 2, "disagree": 0}, "on_each_pair's_order": {"agree": 1, "disagree": 0}, "mean_difference": -0.06, "mean_absolute_difference_as_percent_of_the_mean_size": 3.9, "mean_absolute_difference_in_changes_between_members_as_percent_of_their_mean_size": 3.8}}}, {"quantity": "Cl 2p3/2 binding energy from the clean face's vacuum level, in eV", "methods_and_checks": ["Plane-wave PAW DFT in VASP 6.6.1, as the difference of total energies with and without a core hole, corrected on a surface for the hole's periodic images. Each functional takes the same structure, which r²SCAN+rVV10 in our DFT code relaxed, mostly from a learned potential's proposal. Each element's binding energies are tied to one measured line, so the functionals' agreement on their size shows little, and it's their changes between members that test them. The runs have a frozen core, and on our test molecules r²SCAN's 2p shifts of Al, Si, P and S were on average 6 to 7% larger than all-electron PySCF's, by up to 0.6 eV, and some metals' were off by as large a share or more. A small shift whose initial- and final-state parts nearly cancel can be off by a larger one. A member with unlike atoms of an element gives the sort that its note names. Unless the quantity names an element, that atom can be of another element from one member to the next, as the one that binds comes first. Outside metals each face has its own zero, its vacuum level, so a change of binding energy between faces includes that of their potentials, and spectra wouldn't show it as it stands. Members can differ in their site and coverage, and their own records have the known errors."], "members": [{"member": "amorphous HfO₂ with 6.7 F per nm²", "note": "2p3/2 of Cl in ZrCl4, bonded to Zr, and to 2 Hf of the surface; its sort is unchecked against measurements", "r²SCAN": 205.01, "HSE06": 205.05, "PBEsol": 204.97}, {"member": "amorphous HfO₂ with 6.7 OH per nm²", "note": "2p3/2 of Cl in ZrCl4, bonded to Zr, and to Hf of the surface; the mean of 1 at 203.01 and 1 at 203.37 in r²SCAN; its sort is unchecked against measurements", "r²SCAN": 203.19, "HSE06": 203.24, "PBEsol": 203.21}], "agreement": {"margin": 0.1, "all methods": {"on_each_member's_sign": {"agree": 2, "disagree": 0}, "on_each_pair's_order": {"agree": 1, "disagree": 0}}, "HSE06 against r²SCAN": {"on_each_member's_sign": {"agree": 2, "disagree": 0}, "on_each_pair's_order": {"agree": 1, "disagree": 0}, "mean_difference": 0.045, "mean_absolute_difference_as_percent_of_the_mean_size": 0.0, "mean_absolute_difference_in_changes_between_members_as_percent_of_their_mean_size": 0.5}, "PBEsol against r²SCAN": {"on_each_member's_sign": {"agree": 2, "disagree": 0}, "on_each_pair's_order": {"agree": 1, "disagree": 0}, "mean_difference": -0.01, "mean_absolute_difference_as_percent_of_the_mean_size": 0.0, "mean_absolute_difference_in_changes_between_members_as_percent_of_their_mean_size": 3.3}}}, {"quantity": "shift from free ZrCl4's Cl bonded to Zr, in eV", "methods_and_checks": ["Plane-wave PAW DFT in VASP 6.6.1, as the difference of total energies with and without a core hole, corrected on a surface for the hole's periodic images. Each functional takes the same structure, which r²SCAN+rVV10 in our DFT code relaxed, mostly from a learned potential's proposal. Each element's binding energies are tied to one measured line, so the functionals' agreement on their size shows little, and it's their changes between members that test them. The runs have a frozen core, and on our test molecules r²SCAN's 2p shifts of Al, Si, P and S were on average 6 to 7% larger than all-electron PySCF's, by up to 0.6 eV, and some metals' were off by as large a share or more. A small shift whose initial- and final-state parts nearly cancel can be off by a larger one. A member with unlike atoms of an element gives the sort that its note names. Unless the quantity names an element, that atom can be of another element from one member to the next, as the one that binds comes first. Outside metals each face has its own zero, its vacuum level, so a change of binding energy between faces includes that of their potentials, and spectra wouldn't show it as it stands. Members can differ in their site and coverage, and their own records have the known errors."], "members": [{"member": "amorphous HfO₂ with 6.7 F per nm²", "note": "2p3/2 of Cl in ZrCl4, bonded to Zr, and to 2 Hf of the surface; counted from free ZrCl4's Cl bonded to Zr; its sort is unchecked against measurements", "r²SCAN": -0.99, "HSE06": -0.97, "PBEsol": -1.03}, {"member": "amorphous HfO₂ with 6.7 OH per nm²", "note": "2p3/2 of Cl in ZrCl4, bonded to Zr, and to Hf of the surface; the mean of 1 at -2.99 and 1 at -2.63 in r²SCAN; counted from free ZrCl4's Cl bonded to Zr; its sort is unchecked against measurements", "r²SCAN": -2.81, "HSE06": -2.79, "PBEsol": -2.8}], "agreement": {"margin": 0.1, "all methods": {"on_each_member's_sign": {"agree": 2, "disagree": 0}, "on_each_pair's_order": {"agree": 1, "disagree": 0}}, "HSE06 against r²SCAN": {"on_each_member's_sign": {"agree": 2, "disagree": 0}, "on_each_pair's_order": {"agree": 1, "disagree": 0}, "mean_difference": 0.02, "mean_absolute_difference_as_percent_of_the_mean_size": 1.1, "mean_absolute_difference_in_changes_between_members_as_percent_of_their_mean_size": 0.0}, "PBEsol against r²SCAN": {"on_each_member's_sign": {"agree": 2, "disagree": 0}, "on_each_pair's_order": {"agree": 1, "disagree": 0}, "mean_difference": -0.015, "mean_absolute_difference_as_percent_of_the_mean_size": 1.3, "mean_absolute_difference_in_changes_between_members_as_percent_of_their_mean_size": 2.7}}}, {"quantity": "shift from the substrate's own line, of a surface atom that the species has changed, in eV", "methods_and_checks": ["Plane-wave PAW DFT in VASP 6.6.1, as the difference of total energies with and without a core hole, corrected on a surface for the hole's periodic images. Each functional takes the same structure, which r²SCAN+rVV10 in our DFT code relaxed, mostly from a learned potential's proposal. Each element's binding energies are tied to one measured line, so the functionals' agreement on their size shows little, and it's their changes between members that test them. The runs have a frozen core, and on our test molecules r²SCAN's 2p shifts of Al, Si, P and S were on average 6 to 7% larger than all-electron PySCF's, by up to 0.6 eV, and some metals' were off by as large a share or more. A small shift whose initial- and final-state parts nearly cancel can be off by a larger one. A member with unlike atoms of an element gives the sort that its note names. Unless the quantity names an element, that atom can be of another element from one member to the next, as the one that binds comes first. Outside metals each face has its own zero, its vacuum level, so a change of binding energy between faces includes that of their potentials, and spectra wouldn't show it as it stands. Members can differ in their site and coverage, and their own records have the known errors."], "members": [{"member": "amorphous HfO₂ with 6.7 F per nm²", "note": "4f7/2 of surface Hf bonded to 5 O and F, and to Cl of the species; its sort is unchecked against measurements", "r²SCAN": 0.6, "HSE06": 0.61, "PBEsol": 0.54}, {"member": "amorphous HfO₂ with 6.7 OH per nm²", "note": "4f7/2 of surface Hf bonded to 6 O, and to Cl of the species; its sort is unchecked against measurements", "r²SCAN": 0.17, "HSE06": 0.19, "PBEsol": 0.14}], "agreement": {"margin": 0.1, "all methods": {"on_each_member's_sign": {"agree": 2, "disagree": 0}, "on_each_pair's_order": {"agree": 1, "disagree": 0}}, "HSE06 against r²SCAN": {"on_each_member's_sign": {"agree": 2, "disagree": 0}, "on_each_pair's_order": {"agree": 1, "disagree": 0}, "mean_difference": 0.015, "mean_absolute_difference_as_percent_of_the_mean_size": 3.9, "mean_absolute_difference_in_changes_between_members_as_percent_of_their_mean_size": 2.3}, "PBEsol against r²SCAN": {"on_each_member's_sign": {"agree": 2, "disagree": 0}, "on_each_pair's_order": {"agree": 1, "disagree": 0}, "mean_difference": -0.045, "mean_absolute_difference_as_percent_of_the_mean_size": 11.7, "mean_absolute_difference_in_changes_between_members_as_percent_of_their_mean_size": 7.0}}}]}